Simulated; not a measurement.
{"formula": "LuAgSn", "space_group": "P-62m", "property": "phonon-limited electrical resistivity", "method": {"name": "Harmonic phonons and their coupling to the electrons by linear response in PBEsol, with spin–orbit coupling, and then the Boltzmann equation, whose result our own script scales to the converged plasma energy", "program": "dft", "known_error": "In our tests on 16 heavy metals it gave 0.6 to 1.3 times the measured resistivities, and typically 0.85 times."}, "notes": ["The mesh of phonons stands for a supercell 13 Å wide. The electrons' smearing of 0.4 eV, with which the phonons were calculated, can hide a weak charge-density wave. For the sums over the Fermi surface, the phonons and their coupling were interpolated onto a much denser mesh.", "The resistivity that is given without an axis is the inverse of the conductivity's mean over directions, the mean free path is a mean too, and the plasma energy a root mean square.", "In our tests on 19 superconductors, which were without spin–orbit coupling, λ in PBEsol missed the value inferred from experiment by a factor of 1.4 on average.", "It's in PBEsol since we don't run r²SCAN's linear response with spin–orbit coupling.", "The remaining notes are on the crystal's structure and ground state.", "A real form can lie above another if it is made at high pressure or temperature. DFT can also misrank two forms, as r²SCAN puts rutile above anatase, and hcp Co above bcc."], "caution": "Some of these results are doubtful; see the notes after them.", "structure": {"cell": {"a": 7.272, "c": 4.426}, "sites": [["Lu", "3f", 0.4312, 0, 0], ["Ag", "3g", 0.7535, 0, 0.5], ["Sn", "1a", 0, 0, 0], ["Sn", "2d", "1/3", "2/3", 0.5]], "relaxed_in": "r²SCAN", "starting_structure": "a calculated one from the Materials Project"}, "values": {"resistivity_300K_microohm_cm": 37, "resistivity_by_axis_300K_microohm_cm": {"a": 58, "c": 22}, "resistivity_rise_300K_percent_per_K": 0.35, "resistivity_77K_microohm_cm": 7.6, "resistivity_of_8nm_wire_along_best_of_three_axes_300K_microohm_cm": 45, "current_weighted_mean_free_path_300K_nm": 17, "drude_lifetime_300K_fs": 33, "electronic_thermal_conductivity_by_wiedemann_franz_300K_W_per_m_K": 20, "plasma_energy_eV": 2.0, "plasma_energy_by_axis_eV": {"a": 1.6, "c": 2.6}, "root_mean_square_fermi_speed_1e6_m_per_s": 0.47, "states_of_both_spins_at_fermi_level_per_eV_per_atom": 0.15, "electron_phonon_coupling_lambda": 0.12, "transport_electron_phonon_coupling": 0.13, "phonon_energy_below_which_half_of_the_transport_coupling_lies_meV": 10, "phonon_energy_below_which_half_of_the_resistivity_at_77K_lies_meV": 9.4}, "ground_state": {"method": "r²SCAN", "program": "dft", "energy_above_hull_meV_per_atom": 15, "magnetic_order": "none"}, "notes_on_the_results": {"notes": ["The values aren't for the structure given, but for the one to which it relaxes again in PBEsol without spin–orbit coupling, where its volume is 3.2% smaller.", "In μΩ cm, the resistivity is 1207 times the transport coupling, λ_tr, over the square of the plasma energy in eV, times 0.98 for how fully 300 K excites the phonons, and times 0.98 for the rest: the current favours the states that scatter least, and the bands change within kT of the Fermi level. The rise with temperature and the value at 77 K are by Ziman's formula, which at 77 K lay 10 to 80% above the full Boltzmann equation in our tests.", "The wire is a square one along c, the best of three directions at right angles, whose walls scatter every electron diffusely. Wires in other directions may differ: in our two tests on cubic metals, they gave up to 7% more in NiAl, and about twice as much in ReO₃.", "The mean free path isn't scaled to the converged plasma energy, and its convergence with the mesh for the Fermi surface wasn't checked. With an eighth of the points on the mesh for the Fermi surface, the resistivity comes out within 1%, and the wire's differs by 1%. The full mesh's density of states is within 3% of the converged one. The phonons' own mesh wasn't refined. At q = (0, 0, 0.5) and q = (0.5, 0, 0.5) in the reciprocal axes of the cell that is given, where a distortion would double the primitive cell, the phonons are merely interpolated, so an instability there could be missed.", "The remaining notes are on the crystal's structure and ground state.", "The crystal lies 15 meV per atom above another structure of this formula, one from the Materials Project in space group P6_3mc."]}, "run_times": {"this_property": ["PBEsol single point, 2 runs (9 atoms): 8 s (80 k-points) and 63 s (539 k-points) on 4 vCPUs.", "PBEsol relaxation (9 atoms, 225 k-points, 6 steps): 13 s on 4 vCPUs (AMD EPYC).", "PBEsol+SOC DFPT electron–phonon coupling with its ground state, Boltzmann resistivity and Eliashberg equations (9 atoms, 324 k-points, 12-point q-mesh, 6,144-point fine k- and q-mesh): 98 min on 60 vCPUs (Intel Xeon).", "Together these used 99 vCPU-hours."]}}